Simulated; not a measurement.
{"formula": "LiEuPSe4", "space_group": "Ama2", "property": "effective masses", "method": {"name": "r²SCAN+rVV10 without spin–orbit coupling or phonons, as the bare bands' conductivity masses, averaged over each edge's carriers at 300 K", "program": "The DFT code and BoltzTraP2 26.3.1"}, "notes": ["A carrier's mass is the harmonic mean over directions.", "The distance to the next band is the least at one k-point, among the states within 0.1 eV of the edge.", "Spin–orbit coupling on its heavy atoms can change the masses markedly.", "The moments are held in their order, which a real crystal may have lost at 300 K. Another order, even of nearly the same energy, can halve or double a heavy mass.", "Values are capped at 50 mₑ. A heavier mass is only rough, and the interpolation's noise can make it far too light.", "r²SCAN+rVV10 puts europium's filled 4f states too high, so the holes here may be theirs where a real crystal's aren't.", "The remaining notes are on the crystal's structure and ground state.", "A real form can lie above another if it is made at high pressure or temperature. DFT can also misrank two forms, as r²SCAN puts rutile above anatase, and hcp Co above bcc.", "r²SCAN can make the volume of a compound of divalent Eu 5% too small.", "r²SCAN puts europium's filled 4f states too high, so the real gap may be much wider than r²SCAN's.", "r²SCAN+rVV10 can choose the wrong magnetic order, or give one to a crystal that really has none."], "caution": "Some of these results are doubtful; see the notes after them.", "structure": {"cell": {"a": 9.753, "b": 9.846, "c": 7.33}, "sites": [["Li", "4a", 0, 0, 0], ["Eu", "4a", 0, 0, 0.4737], ["P", "4b", 0.25, 0.2098, 0.9853], ["Se", "4b", 0.25, 0.0233, 0.1617], ["Se", "4b", 0.25, 0.3912, 0.1626], ["Se", "8c", 0.0594, 0.2091, 0.8185]], "relaxed_in": "r²SCAN+rVV10", "starting_structure": "a calculated one from the Materials Project"}, "values": {"electron_mass_mₑ": 0.9, "electron_masses_by_direction_mₑ": {"along a": 0.8, "along b": 0.89, "along c": 1.1}, "electron_density_of_states_mass_mₑ": 1.1, "effective_density_of_conduction_states_at_300_K_per_cm3": 2.7e+19, "distance_to_the_next_conduction_band_of_its_spin_eV": 0.71, "hole_mass_mₑ": "over 50", "hole_masses_by_direction_mₑ": {"along a": "over 50", "along c": "over 50", "along b": "over 50"}, "hole_density_of_states_mass_mₑ": 26, "effective_density_of_valence_states_at_300_K_per_cm3": 3.3e+21, "distance_to_the_next_valence_band_of_its_spin_eV": 0.0}, "ground_state": {"method": "r²SCAN+rVV10", "program": "dft", "energy_above_hull_meV_per_atom": 70, "magnetic_order": "antiferromagnetic"}, "notes_on_the_results": {"notes": ["Holes: 73 mₑ along a, 94 along c and 440 along b, with a harmonic mean of 110. Their density-of-states mass, with all bands and valleys, is 26.1 mₑ. At the edge's own wavevector, the next band of its spin lies 0.05 eV lower. Among the states within 0.1 eV of the edge, that vertical distance falls to zero.", "The gap of these bands, 0.12 eV, is well under HSE06's, 1.37, so their edges may be other states than the real ones, or have other shapes.", "The magnetic cell is twice as large as the crystal's primitive cell. That folds the bands, so the next band can be the same one, brought from another wavevector.", "The remaining notes are on the crystal's structure and ground state.", "Another structure of this formula, one built by analogy with a form of LiEuPS₄, in space group I4_1/acd, lies 42 meV per atom below the crystal."], "on_the_method": {"known_error": "We have no test on magnets or on bands as narrow as its holes', whose masses depend strongly on the functional, and whose real carriers often hop as small polarons."}}, "run_times": {"this_property": ["r²SCAN+rVV10 single point with band energies, 6 runs (28 atoms, 128 k-points, spin-polarised): from 4.2 min (bands at 1 k-point) to 26 min (bands at 164 k-points) on 16 vCPUs, summing to 89 min.", "BoltzTraP2, band interpolation and Boltzmann transport (28 atoms, 32 bands, 244 irreducible k-points): 7 s on 4 vCPUs (Intel Xeon).", "Together these used 24 vCPU-hours."]}}